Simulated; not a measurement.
{"conductor": "NiAl (CsCl type)", "boundary": "Σ3 (552)/(112)[1-10] asymmetric tilt boundary", "disorientation_deg": 60.0, "series": ["The resistance of grain boundaries in NiAl (CsCl type): the misorientation of the (111) twin, on other planes through [1-10]", "The resistance of the Σ3 (552)/(112)[1-10] asymmetric tilt boundary in cubic conductors"], "method": "Landauer transmission at zero bias between two semi-infinite perfect crystals, from plane-wave PAW DFT in our DFT code, in r²SCAN, PBEsol and LAK (the meta-GGA of Lebeda, Aschebrock and Kümmel), all on one structure. The junction's potential comes from a slab of 258 atoms, with about 15 Å or more of each crystal, k-points that span 57 Å or more, Fermi–Dirac occupations at 300 K and no search for lower electronic states. Each crystal's potential comes from a bulk run of its own. The plane waves fade out smoothly around 480 eV in r²SCAN, 360 eV in PBEsol and 570 eV in LAK. The conductance per area, G, is averaged over the electrons' energies at 300 K, with the atoms at rest, and is summed over 293 inequivalent k-points in r²SCAN, which the program refined. With G₁ and G₂ the perfect crystals' ballistic conductances, the specific resistance is 1/G − (1/G₁ + 1/G₂)/2, a formula that takes the arriving electrons' directions to be randomised. 1 fΩ m² is 10⁻¹⁵ Ω m². In r²SCAN, PBEsol and LAK we left out the program's second self-consistent run, at 300 K and on refined k-points.", "structure_found_by": "The clean boundary is flat, ordered and at 0 K. 3,823 trials on interatomic potentials, ranked by the learned potential PET-MAD, proposed its forms, at the crystal's own composition. r²SCAN relaxed the best in a periodic bicrystal, whose boundaries are about 13 Å apart, and this is the lowest that ended soundly, or the simplest that ties with it. It was then set between two perfect crystals at r²SCAN's lattice, which were held at the offset of that bicrystal's grains, and r²SCAN relaxed the 21 Å between them again, in a slab with about 7 Å or more of each.", "tests": "On 15 ordered grain boundaries in 11 conductors, 25 Å of each crystal in the slab changed the resistance by at most 0.5%. Relaxing a region about 10 Å thicker around each of those boundaries changed its resistance by at most 2%. As a second code, SIESTA with TBtrans repeated 200 of our smaller ordered boundaries in PBEsol, on the same structures and by the same formula. Of those, 95 had a guest, and 183 were drawn at random. It gave no result on 2 more. Our DFT code's whole resistance differed from SIESTA's by a median 1.3%, and by at most 20%.", "lab_check": "We found no usable measurement of the resistance of a boundary or fault in such a compound. On elemental metals' clean boundaries this method missed its lab check, as in earlier studies, since real polycrystals resisted up to several times as much.", "doubts": ["Some of these results are doubtful; see the notes after them."], "results": {"r²SCAN": {"specific_resistance_fOhm_m2": 0.734, "conductance_per_fOhm_m2": 0.5928, "perfect_crystal's_ballistic_conductance_per_fOhm_m2": {"lower grain": 1.05, "upper grain": 1.05}, "percent_of_channels_reflected": {"lower grain": 43.7, "upper grain": 43.3}, "percent_that_must_reflect_for_want_of_a_channel_at_the_same_wavevector_of_this_cell": {"lower grain": 8.0, "upper grain": 7.0}, "program's_estimate_of_the_k_sum's_error_in_the_conductance_percent": 0.5}, "PBEsol": {"specific_resistance_fOhm_m2": 0.711, "conductance_per_fOhm_m2": 0.6025, "perfect_crystal's_ballistic_conductance_per_fOhm_m2": {"lower grain": 1.06, "upper grain": 1.05}, "percent_of_channels_reflected": {"lower grain": 43.0, "upper grain": 42.6}, "percent_that_must_reflect_for_want_of_a_channel_at_the_same_wavevector_of_this_cell": {"lower grain": 8.0, "upper grain": 7.0}, "program's_estimate_of_the_k_sum's_error_in_the_conductance_percent": 0.5}, "LAK": {"specific_resistance_fOhm_m2": 0.76, "conductance_per_fOhm_m2": 0.5837, "perfect_crystal's_ballistic_conductance_per_fOhm_m2": {"lower grain": 1.05, "upper grain": 1.05}, "percent_of_channels_reflected": {"lower grain": 44.5, "upper grain": 44.2}, "percent_that_must_reflect_for_want_of_a_channel_at_the_same_wavevector_of_this_cell": {"lower grain": 8.0, "upper grain": 7.0}, "program's_estimate_of_the_k_sum's_error_in_the_conductance_percent": 0.5}}, "range_across_methods_as_percent_of_their_mean": 6.7, "resistivity_that_one_such_boundary_across_a_line_every_10_nm_would_add_uOhm_cm": {"r²SCAN": 7.34, "PBEsol": 7.11, "LAK": 7.6}, "copper_calculated_likewise": {"boundary": "Σ5 (210)[001] symmetric tilt boundary", "specific_resistance_fOhm_m2": {"r²SCAN": 0.142, "PBEsol": 0.14, "LAK": 0.146}, "this_boundary's_over_that": {"r²SCAN": 5.2, "PBEsol": 5.1, "LAK": 5.2}}, "the_boundary": {"about": "In r²SCAN, for the clean boundary in the periodic bicrystal. A bond joins unlike atoms within 3.1 Å. An atom is disturbed if its neighbours lie, as a root mean square, over a tenth of the shortest bond from their places in either grain.", "lattice_constants_A": [2.864, 2.864, 2.864], "energy_J_m2": 0.836, "excess_volume_A3_per_A2": 0.33, "repeat's_area_A2": 60.3, "the_boundary's_plane_is": "no mirror or glide plane", "disturbed_atoms_per_nm2": 41.5, "net_bonds_missing_per_nm2": 14.9, "shortest_distances_A": {"bicrystal": {"Al–Al": 2.6, "Al–Ni": 2.33, "Ni–Ni": 2.37}, "bulk": {"Al–Al": 2.86, "Al–Ni": 2.48, "Ni–Ni": 2.86}}}, "its_electrons": {"method": "r²SCAN", "percent_reflected_at_0.15_eV_below_the_Fermi_level_at_it_and_0.15_eV_above": [43, 44, 44]}, "structure": {"repeat_in_the_plane_A": [[4.05, 0.0, 0.0], [0.0, 14.8805, 0.0]], "lower_crystal": {"fills_the_heights_below_A": 4.002, "vectors_A": [[4.05, 0.0, 0.0], [0.0, 14.8805, 0.0], [-2.025, 6.0624, 0.3897]], "atoms_A": [["Ni", 3.037, 12.676, 4.587], ["Al", 3.037, 11.849, 6.925]]}, "atoms_between_A": [["Al", 1.012, 14.05, 4.198], ["Ni", 1.012, 6.618, 4.204], ["Al", 3.037, 5.239, 4.585], ["Ni", 3.037, 12.671, 4.582], ["Al", 1.012, 11.3, 4.981], ["Ni", 1.012, 3.864, 4.982], ["Al", 3.037, 2.481, 5.369], ["Ni", 3.037, 9.922, 5.371], ["Al", 1.012, 8.549, 5.758], ["Ni", 1.012, 1.101, 5.737], ["Al", 3.037, 14.603, 6.146], ["Ni", 3.037, 7.171, 6.151], ["Al", 1.012, 5.787, 6.548], ["Ni", 1.012, 13.225, 6.543], ["Al", 3.037, 11.855, 6.929], ["Ni", 3.037, 4.409, 6.91], ["Al", 1.012, 3.026, 7.323], ["Ni", 1.012, 10.477, 7.324], ["Ni", 3.037, 1.653, 7.709], ["Al", 3.037, 9.105, 7.733], ["Al", 1.012, 0.297, 8.053], ["Ni", 1.012, 7.731, 8.081], ["Al", 3.037, 6.33, 8.493], ["Ni", 3.037, 13.791, 8.519], ["Al", 1.012, 12.408, 8.87], ["Ni", 1.012, 4.941, 8.892], ["Al", 3.037, 3.584, 9.22], ["Ni", 3.037, 11.08, 9.282], ["Al", 1.012, 9.642, 9.665], ["Ni", 1.012, 2.173, 9.719], ["Ni", 3.037, 8.237, 10.08], ["Al", 3.037, 0.816, 10.089], ["Ni", 1.012, 14.37, 10.275], ["Al", 1.012, 6.871, 10.378], ["Ni", 3.037, 5.451, 10.882], ["Al", 3.037, 13.039, 11.008], ["Ni", 1.012, 11.581, 11.143], ["Al", 1.012, 4.077, 11.274], ["Ni", 3.037, 2.794, 11.44], ["Al", 3.037, 10.223, 11.554], ["Ni", 1.012, 8.721, 12.01], ["Al", 1.012, 1.272, 12.166], ["Al", 3.037, 7.365, 12.445], ["Ni", 1.012, 13.576, 12.559], ["Ni", 1.012, 6.074, 12.594], ["Al", 3.037, 4.584, 13.327], ["Al", 1.012, 10.632, 13.441], ["Ni", 3.037, 12.031, 13.402], ["Al", 3.037, 14.487, 13.478], ["Ni", 3.037, 1.999, 13.672], ["Ni", 3.037, 9.363, 13.75], ["Al", 1.012, 7.872, 14.487], ["Al", 1.012, 2.896, 14.598], ["Ni", 1.012, 0.444, 14.615], ["Al", 1.012, 12.859, 14.779], ["Ni", 1.012, 5.276, 14.829], ["Al", 3.037, 11.016, 15.674], ["Al", 3.037, 6.163, 15.767], ["Ni", 3.037, 3.701, 15.775], ["Al", 3.037, 1.173, 15.883], ["Ni", 3.037, 13.565, 15.881], ["Ni", 3.037, 8.533, 15.998], ["Ni", 1.012, 6.986, 16.941], ["Al", 1.012, 9.459, 16.939], ["Ni", 1.012, 2.024, 16.972], ["Al", 1.012, 14.431, 17.016], ["Ni", 1.012, 11.923, 17.025], ["Al", 1.012, 4.475, 17.045], ["Ni", 3.037, 10.276, 18.094], ["Ni", 3.037, 5.319, 18.145], ["Al", 3.037, 2.835, 18.16], ["Al", 3.037, 12.739, 18.166], ["Ni", 3.037, 0.334, 18.189], ["Al", 3.037, 7.772, 18.214], ["Ni", 1.012, 8.615, 19.324], ["Al", 1.012, 6.137, 19.33], ["Al", 1.012, 1.181, 19.329], ["Ni", 1.012, 13.565, 19.337], ["Al", 1.012, 11.082, 19.333], ["Ni", 1.012, 3.647, 19.357], ["Ni", 3.037, 11.918, 20.486], ["Al", 3.037, 4.485, 20.497], ["Al", 3.037, 9.448, 20.49], ["Ni", 3.037, 2.001, 20.503], ["Al", 3.037, 14.398, 20.516], ["Ni", 3.037, 6.96, 20.52], ["Al", 1.012, 7.796, 21.668], ["Al", 1.012, 2.829, 21.681], ["Al", 1.012, 12.748, 21.678], ["Ni", 1.012, 5.313, 21.675], ["Ni", 1.012, 0.351, 21.667], ["Ni", 1.012, 10.272, 21.674], ["Al", 3.037, 6.142, 22.844], ["Al", 3.037, 1.183, 22.842], ["Al", 3.037, 11.105, 22.834], ["Ni", 3.037, 3.666, 22.846], ["Ni", 3.037, 13.588, 22.858], ["Ni", 3.037, 8.625, 22.847], ["Al", 1.012, 4.487, 24.014], ["Al", 1.012, 14.409, 24.01], ["Al", 1.012, 9.449, 24.011], ["Ni", 1.012, 2.008, 24.017], ["Ni", 1.012, 11.926, 24.015], ["Ni", 1.012, 6.966, 24.006]], "upper_crystal": {"fills_the_heights_above_A": 24.597, "vectors_A": [[-4.05, 0.0, 0.0], [0.0, -4.9602, 0.0], [2.025, -1.6534, 1.1691]], "atoms_A": [["Ni", 3.037, 10.275, 18.167], ["Al", 3.037, 9.448, 20.505]]}}, "notes_on_the_results": {"doubts": ["Few or none of the search's random starts led straight to this form, so a lower one may well exist."]}, "run_times": ["r²SCAN relaxation between two leads, in our DFT code (176 atoms): 132 s on 32 vCPUs (AMD EPYC).", "r²SCAN transmission in our DFT code (258 atoms): 7,272 s on 32 vCPUs (Intel Xeon).", "PBEsol transmission in our DFT code (258 atoms): 6,309 s on 32 vCPUs (Intel Xeon).", "LAK transmission in our DFT code, in which at least one calculation stopped for want of memory (258 atoms): 477 s on 32 vCPUs (AMD EPYC).", "LAK transmission in our DFT code (258 atoms): 202 s on one H100."]}